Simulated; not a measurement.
{"property": "capture of carriers at a defect's level", "host": "crystalline InGaZnO₄, with Ga and Zn ordered in rows", "formula": "InGaZnO4", "space_group": "P2/m", "defect": "Al on a site of Zn next to an interstitial O", "symbol": "Al_Zn–O_i", "level": "(0/-1)", "series": ["Capture at the levels of Al_Zn–O_i in crystalline InGaZnO₄, with Ga and Zn ordered in rows", "Capture at the (0/-1) level of Al_Zn in crystalline InGaZnO₄, with Ga and Zn ordered in rows, alone and with a neighbouring defect", "Capture at the (0/-1) level of O_i in crystalline InGaZnO₄, with Ga and Zn ordered in rows, alone and with a neighbouring defect"], "method": "Every value is calculated by DFT, and not measured, in our plane-wave PAW DFT code. Each is under its method's name: the screened hybrid HSE06; DD-r²SCAN, which is r²SCAN with a share of 1/ε∞ = 0.247 of unscreened exact exchange; the middle-range hybrid HISS; or plain r²SCAN, whose gap is too narrow. The cell has 168 sites, on r²SCAN's lattice, with one mean-value k-point and smooth cutoffs centred on 510 eV (HSE06 and HISS) and 540 eV (DD-r²SCAN and r²SCAN). Each charge's start came from a search of many sites, shapes and spins in r²SCAN and HSE06, on an earlier build. HSE06 relaxed those starts. To find two states that a downhill path joins, one charge's structure is then given the other charge and relaxed. Each method relaxed both states at those spins, and followed each along the line through the minima, with closed shells kept unpolarised. Lower electronic states were searched for at both minima's structures, and not at the other points. The points take a looser SCF tolerance than the default, which moved a test's energy by under 0.2 meV. Where the carrier leaves its orbital on the defect, the difference of the two curves is extended as a straight line. Levels have Kumagai and Oba's correction (Phys. Rev. B 89, 195205), and count from that method's own band edges. The ions beyond the cell are added, as a second vibration that a point charge displaces, to the relaxation energies, Huang–Rhys factors, light, barriers and cross-sections. Cross-sections follow Alkauskas, Yan and Van de Walle (Phys. Rev. B 90, 075202), on each method's anharmonic curves. All take HSE06's electron–phonon coupling with the bands within 26 meV of the edge, uncorrected for the cell's charge, and a point charge's Sommerfeld factor at HSE06's harmonic mean mass. That analysis is by our own code. There is no spin–orbit coupling, dispersion term, vibrational entropy or narrowing of the gap by vibrations.", "lab_check": {"result": "This kind missed most of the marks that were set before it was compared with measurements. Only its levels passed. The figures are HSE06's, mostly for Si, Ge and GaN, and no gate oxide or silicon nitride was checked.", "levels": "Passed in HSE06 and DD-r²SCAN, and missed in the other two. 55 of 57 were found, and missed by 0.13 eV on average (10% of the gap), and by up to 0.67. DD-r²SCAN's missed by 0.13, HISS's by 0.18 and r²SCAN's by 0.28. Differences within a host missed by 0.14 eV, which is 90% of their mean size, though those over 0.2 eV had the right sign in 93% of pairs. The only three in oxides (Ga₂O₃ and ZnO) were all about 0.4 eV too shallow (34 to 71% of their depth). HSE06's gaps of GaN and AlN are 8% too narrow, and the other hybrids' 5 to 16% too wide. Oxides' gaps may be further off.", "relaxation_energies": "Missed. 20 were too large by 0.17 eV on average (53% of the measured mean), as an offset and not a factor, and the other hybrids' were larger still. In GaN about 0.07 eV of that comes from how the measured ones are defined. Changes within a host were good to 28%, and those over 0.1 eV had the right sign in 96% of pairs. Ten phonon energies were 37% too low, largely as they leave out the ions beyond the cell.", "light": "Missed. All 16 energies were too low, by 0.45 eV on average (17%; DD-r²SCAN's missed by 12% and HISS's by 11%) and by up to 1.3 in ZnO, though changes over 0.2 eV within a host all had the right sign. Ten widths in GaN were within 11% on average, but their order was unreliable.", "cross_sections": "Missed badly. 30 of 44 got a value. The 16 that release under three times their relaxation energy were off by a median factor of 10, and by up to 10⁵. The other 14 were off by a median factor of about 6,000, and by up to 10¹⁰ or more, nearly all too low, as were all 7 at attractive centres.", "barriers": "Missed. The cross-sections' own had a value for only 11, which missed by 0.02 eV on average, or as much as their size. Of the 16 classical barriers on the curves, 8 were under 0.1 eV, and the rest were 0.12 to 2.3 eV. So a high barrier or a small cross-section here doesn't show that the real capture is slow."}, "known_error": "A random sample, of 69 levels of 25 defects, was repeated in HSE06 in a cell about twice as large, at one k-point. In gaps over 2 eV the levels moved by 0.3% of the gap on average, the relaxation energies by 1.5% of their mean and the barriers by 5% of theirs. In narrower gaps those were 1.3%, 7% and 27%, the last mostly in a few cases. Cross-sections typically moved under twofold, but at worst by over 10⁵ (in Ge). By the later, fuller set of those repeats, about one in nine distances between the minima, and one in seven Huang–Rhys factors, moved by 10% or more. Searching 26 crossings in all coordinates changed their barriers by about 20% of their mean, and lowered 5 by over 0.1 eV. In a small cell, VASP's HSE06 repeated 172 sums of the two relaxation energies to 0.3% of their mean in the wider gaps, and to 0.5% in the narrower. In one more it ended in another electronic state, and was 55% higher. A barrier that rests on an extended curve is rough. Searching 61 defects again, with three times the random moves, found a lower state at 7 of their 183 stable charges (4%).", "definitions": "Q is the mass-weighted distance along the straight line from the higher charge's minimum (x = 0) to the lower's (x = 1). A charge's relaxation energy is its energy at the other's structure above its own minimum. Its phonon energy is from the cell's curvature along Q about that minimum, and its Huang–Rhys factor counts the phonons in its relaxation. A barrier on the curves is the least classical energy at which the two states meet, with the carrier at its band's edge. Tunnelling or a crossing off the line can make a real activation energy far lower, and a repulsive centre's field adds to it. Marcus's is (released − λ)²/4λ, for the mean relaxation energy λ, where the two are within twofold. A capture is inverted if it releases more than the final charge's relaxation energy. Light's energies are vertical ones, between the level and that band's edge. They're given where they lie in the gap and both charges keep the carrier on the defect, and don't show that it glows. A width is at half height, for a Gaussian. It takes one vibration along the line for all those in the cell, and so is narrower than they would give wherever soft and stiff ones both take part. A cross-section is for direct capture by many phonons alone, into one final structure, and is the coefficient over √(3kT/m), with the density-of-states mass. It leaves out capture through excited or hydrogen-like states, other vibrations, Auger capture and light, so a real one can be far larger. The carrier is taken to be in its band, though many oxides trap holes by themselves. A host's atom between the sites, with an empty site beside it, has sometimes just swung aside by about 1 Å, with its bonds whole. A small v is a vacancy.", "notes_with_values_in_HSE06_unless_they_name_another_method": ["Some of these results are doubtful; see the notes after them."], "band_gap_eV": {"HSE06": 3.02, "DD-r²SCAN": 4.08, "HISS": 4.04, "r²SCAN": 1.79}, "level_above_valence_band_eV": {"HSE06": 1.82, "DD-r²SCAN": 2.4, "HISS": 2.27, "r²SCAN": 0.98}, "distance_between_the_minima_u½Å": {"HSE06": 4.05, "DD-r²SCAN": 3.83, "HISS": 3.94, "r²SCAN": 4.24}, "longest_move_of_an_atom_Å": {"HSE06": 0.31, "DD-r²SCAN": 0.29, "HISS": 0.33, "r²SCAN": 0.38}, "part_of_each_relaxation_energy_from_ions_beyond_the_cell_eV": 0.26, "states": [{"charge": 0, "net_spin_μB": 1, "structure_in_HSE06": "One Al lies on a 5-fold site of Zn, with 6 O at 1.80 to 2.28 Å. One O lies between the sites, with 1 Al at 1.80 Å, 1 Ga at 1.82 Å and 1 O at 2.05 Å. One O lies between the sites, with 1 Al at 1.82 Å, 1 Ga at 1.82 Å, 1 O at 2.05 Å and 1 Zn at 2.24 Å. A 4-fold site of O is empty, 2.07 Å from the Al, 1.34 Å from the O and 1.05 Å from the O.", "relaxation_energy_eV": {"HSE06": 1.31, "DD-r²SCAN": 1.43, "HISS": 1.53, "r²SCAN": 0.92}, "phonon_energy_meV": {"HSE06": 27, "DD-r²SCAN": 30, "HISS": 30, "r²SCAN": 23}, "Huang_Rhys_factor": {"HSE06": 42.0, "DD-r²SCAN": 43.0, "HISS": 47.0, "r²SCAN": 33.0}}, {"charge": -1, "net_spin_μB": 0, "structure_in_HSE06": "One Al lies on a 5-fold site of Zn, with 6 O at 1.76 to 2.23 Å. One O lies between the sites, with 1 Al at 1.76 Å, 1 Ga at 1.79 Å and 1 Zn at 2.00 Å. One O lies between the sites, with 1 Ga at 1.77 Å, 1 Al at 1.81 Å and 1 Zn at 2.12 Å. A 4-fold site of O is empty, 1.96 Å from the Al, 1.63 Å from the O and 1.19 Å from the O.", "relaxation_energy_eV": {"HSE06": 1.82, "DD-r²SCAN": 1.94, "HISS": 2.07, "r²SCAN": 1.4}, "phonon_energy_meV": {"HSE06": 29, "DD-r²SCAN": 32, "HISS": 33, "r²SCAN": 24}, "Huang_Rhys_factor": {"HSE06": 57.0, "DD-r²SCAN": 56.0, "HISS": 59.0, "r²SCAN": 51.0}}], "electron_capture": {"reaction": "Al_Zn–O_i(0) + e⁻ → Al_Zn–O_i(-1)", "centre": "neutral", "energy_released_eV": {"HSE06": 1.2, "DD-r²SCAN": 1.69, "HISS": 1.78, "r²SCAN": 0.81}, "barrier_on_the_curves_eV": {"HSE06": 0.05, "DD-r²SCAN": 0.01, "HISS": 0.01, "r²SCAN": 0.06}, "Marcus's_barrier_eV": {"HSE06": 0.02, "DD-r²SCAN": 0.0, "HISS": 0.0, "r²SCAN": 0.03}, "absorbed_light_that_frees_the_carrier_eV": {"HSE06": 2.51, "DD-r²SCAN": 3.12, "HISS": 3.3, "r²SCAN": 1.73}, "doubts_on_the_cross_section": "With the coupling at Al_Zn–O_i(0) instead, HSE06 gives 2.1e-19 cm².", "direct_multiphonon_cross_section_at_300_K_cm²": {"HSE06": 7.9e-17, "DD-r²SCAN": 3.4e-16, "HISS": 3.3e-16, "r²SCAN": 6.2e-17}, "its_range_among_the_hybrids_in_decades": 0.6, "in_HSE06": {"coupling_eV_per_u½Å": 0.0061, "coupling_taken_at": "Al_Zn–O_i(-1)", "Sommerfeld_factor_at_300_K": 1.0, "coefficient_at_300_K_cm³_per_s": 1.8e-09, "cross_section_cm²": {"150 K": 5.5e-17, "450 K": 8.7e-17}, "its_activation_energy_near_300_K_eV": 0.01}}, "hole_capture": {"reaction": "Al_Zn–O_i(-1) + h⁺ → Al_Zn–O_i(0)", "centre": "attractive", "energy_released_eV": {"HSE06": 1.82, "DD-r²SCAN": 2.4, "HISS": 2.27, "r²SCAN": 0.98}, "barrier_rests_on_an_extended_curve_in": "r²SCAN", "barrier_on_the_curves_eV": {"r²SCAN": 0.0}, "Marcus's_barrier_eV": {"HSE06": 0.01, "DD-r²SCAN": 0.08, "HISS": 0.03, "r²SCAN": 0.01}, "emitted_light_eV": {"HSE06": 0.51, "DD-r²SCAN": 0.97, "HISS": 0.74, "r²SCAN": 0.06}, "its_width_at_0_K_eV": {"DD-r²SCAN": 0.45, "HISS": 0.46}, "doubts_on_the_cross_section": "An attractive centre often captures much faster through its hydrogen-like states.", "direct_multiphonon_cross_section_at_300_K_cm²": {"HSE06": 2.8e-16, "DD-r²SCAN": 8.7e-19, "HISS": 3.1e-17, "r²SCAN": 5e-15}, "its_range_among_the_hybrids_in_decades": 2.5, "in_HSE06": {"coupling_eV_per_u½Å": 0.0018, "coupling_taken_at": "Al_Zn–O_i(0)", "Sommerfeld_factor_at_300_K": 18.0, "coefficient_at_300_K_cm³_per_s": 2.3e-09, "cross_section_cm²": {"150 K": 3.4e-16, "450 K": 3e-16}, "its_activation_energy_near_300_K_eV": 0.0}}, "agreement_between_methods": {"the_level_lies": {"in the gap's upper half": "HSE06, DD-r²SCAN, HISS and r²SCAN"}, "the_lower_barrier_on_the_curves_is": {"the electron's": "HSE06, DD-r²SCAN and HISS", "the hole's": "r²SCAN"}, "the_electron's_capture_is": {"not inverted": "HSE06, DD-r²SCAN, HISS and r²SCAN"}, "the_hole's_capture_is": {"inverted": "HSE06, DD-r²SCAN, HISS and r²SCAN"}, "range_of_λ_among_the_hybrids_as_percent_of_its_mean": 14}, "atoms_in_HSE06": {"orbital_that_takes_the_carrier": "By Löwdin's projections at x = 0.5 and one k-point, which can make like atoms differ, it has 45% on O1 (mostly p) and 36% on O2 (mostly p), and 1% on the half of the atoms that is furthest from the defect.", "bonds_and_near_distances_that_change_most_Å_from_0_to_-1": ["O1–O2 2.05 → 2.45", "Zn2–O1 2.391 → 2.003", "Ga1–O8 2.323 → 2.701", "Ga3–O4 2.351 → 2.175", "Ga4–O10 2.238 → 2.397", "Zn1–O2 2.245 → 2.122", "Ga5–O11 2.239 → 2.330"], "columns": "atom | place at x = 0, in Å from the defect's middle | move to x = 1, in Å | moments at x = 0 and 1, in μB | Bader charges likewise", "nearest_atoms": ["Al1 | 1.04 0.67 -0.24 | -0.09 -0.07 0.09 | 0.01 0.00 | 2.59 2.59", "O1 | 0.43 -1.00 0.00 | 0.25 -0.14 -0.05 | 0.49 0.00 | -1.12 -1.45", "O2 | -0.72 0.68 0.21 | -0.06 0.12 0.12 | 0.41 0.00 | -1.19 -1.45", "Ga1 | -2.48 0.79 -0.23 | 0.05 0.05 -0.07 | 0.01 0.00 | 1.98 1.96", "Ga2 | -0.62 -2.47 -0.20 | 0.07 0.04 0.03 | 0.01 0.00 | 1.99 1.97", "O3 | 1.15 2.49 0.00 | 0.00 -0.01 0.04 | 0.00 0.00 | -1.46 -1.45", "O4 | 2.70 -0.08 0.01 | 0.04 0.10 0.11 | 0.01 0.00 | -1.46 -1.45", "O5 | 0.96 0.66 -2.11 | -0.02 0.00 0.04 | 0.00 0.00 | -1.43 -1.41", "Zn1 | -0.67 -0.26 2.25 | -0.02 0.04 -0.06 | 0.00 0.00 | 1.38 1.38", "O6 | 1.14 0.72 2.04 | 0.00 0.00 0.03 | 0.00 0.00 | -1.37 -1.38", "Zn2 | 2.53 -2.12 -0.19 | -0.10 0.03 0.02 | 0.02 0.00 | 1.39 1.39", "O7 | 0.97 -3.43 0.06 | -0.04 -0.13 0.06 | 0.03 0.00 | -1.33 -1.35", "O8 | -2.46 0.62 2.09 | -0.01 0.02 0.31 | 0.00 0.00 | -1.34 -1.35", "O9 | -0.77 -2.25 1.97 | 0.01 0.03 0.00 | 0.00 0.00 | -1.34 -1.34", "Ga3 | 2.69 -0.26 2.36 | 0.02 0.01 -0.08 | 0.00 0.00 | 1.98 1.99", "Ga4 | 0.97 -5.24 -0.20 | -0.02 -0.07 -0.04 | 0.00 0.00 | 1.98 1.97", "Ga5 | -4.08 3.55 -0.22 | -0.03 0.03 -0.05 | 0.00 0.00 | 1.99 1.98", "O10 | 0.92 -5.17 2.04 | -0.01 -0.04 0.11 | 0.00 0.00 | -1.34 -1.35", "O11 | -4.07 3.50 2.02 | -0.02 0.02 0.04 | 0.00 0.00 | -1.34 -1.34"]}, "curves_in_HSE06": {"columns": "x | Q in u½Å | the cell's energy in eV above its own minimum, of Al_Zn–O_i(0) | of Al_Zn–O_i(-1). Brackets mark a point that the curve leaves out, as one charge's electrons are changing their state there or before it, and a dash one that wasn't obtained.", "points": ["-1.13 | -4.58 | (2.272) | –", "-0.86 | -3.50 | 1.427 | (3.971)", "-0.60 | -2.43 | 0.632 | (3.381)", "-0.33 | -1.33 | 0.174 | (2.600)", "0.00 | 0.00 | 0.000 | 1.560", "0.25 | 1.01 | 0.083 | 0.883", "0.50 | 2.03 | 0.309 | 0.396", "0.75 | 3.04 | 0.643 | 0.101", "1.00 | 4.05 | 1.051 | 0.000", "1.30 | 5.25 | 1.602 | 0.156", "1.57 | 6.37 | (2.239) | 0.634", "1.83 | 7.40 | – | 1.447", "2.06 | 8.35 | – | 2.662"]}, "host_crystal": {"primitive_cell_Å": ["6.6346 0.0248 0.0275", "-1.6479 2.8543 0.0000", "1.6985 0.9806 8.6074"], "supercell_matrix": [[-2, -3, 1], [0, 3, -1], [-1, -3, -1]], "nearest_image_Å": 13.2, "means_over_directions_in_r²SCAN": {"optical_permittivity": 4.05, "static_permittivity": 11.9, "mean_longitudinal_optical_phonon_meV": 70}, "masses_of_one_band_and_valley_in_HSE06": {"electron": {"density_of_states": 0.25, "harmonic_mean": 0.25}, "hole": {"density_of_states": 2.1, "harmonic_mean": 1.7}}}, "notes_on_the_results": {"notes_with_values_in_HSE06_unless_they_name_another_method": ["Al_Zn–O_i(0) is never the lowest charge (a negative U), by at least 0.16 eV: +1 and -1 are equal at 1.98 eV from the valence band's edge."]}, "run_times": ["HSE06 relaxation and search for lower electronic states in our DFT code, 3 runs (169 atoms): 30 to 40 s each on one H100.", "HSE06 in our DFT code: both charges' relaxations, the points of both curves, and the searches for lower electronic states (169 atoms): 231 s on one H100.", "HSE06 relaxation of the perfect supercell, and band edges in the primitive cell, in our DFT code (168 atoms): 20 s on one H200.", "HSE06 electron–phonon couplings with the band edges in our DFT code (169 atoms): 162 s on one H100.", "DD-r²SCAN in our DFT code: both charges' relaxations, the points of both curves, and the searches for lower electronic states (169 atoms): 264 s on one H100.", "DD-r²SCAN relaxation of the perfect supercell, and band edges in the primitive cell, in our DFT code (168 atoms): 27 s on one H200.", "HISS in our DFT code: both charges' relaxations, the points of both curves, and the searches for lower electronic states (169 atoms): 272 s on one H100.", "HISS relaxation of the perfect supercell, and band edges in the primitive cell, in our DFT code (168 atoms): 41 s on one H200.", "r²SCAN in our DFT code: both charges' relaxations, the points of both curves, and the searches for lower electronic states (169 atoms): 1,076 s on 32 vCPUs (AMD EPYC 9755).", "r²SCAN relaxation of the perfect supercell, and band edges in the primitive cell, in our DFT code (168 atoms): 18 s on 32 vCPUs (AMD EPYC)."]}